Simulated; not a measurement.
{"formula": "K3FeCl5", "space_group": "I422", "property": "band gap", "method": {"name": "HSE06, without phonons or spin–orbit coupling", "program": "dft", "known_error": "In our tests on 44 magnetic insulators of 3d metals, HSE06 missed the measured gap, mostly an edge of absorption, by 0.7 eV on average, and was usually too wide."}, "notes": ["Excitations within a partly filled d shell can absorb light far below this gap.", "Coordinates of k are in the reciprocal axes of the conventional cell.", "The remaining notes are on the crystal's structure and ground state.", "r²SCAN+U+rVV10 can choose the wrong magnetic order, or give one to a crystal that really has none.", "With a U, an order of the d orbitals can distort a crystal far more than it really does."], "caution": "The crystal's structure or ground state is in some doubt; see the notes after the results.", "values": {"band_gap_eV": 3.67, "gap_type": "direct", "valence_top_at": "Γ", "conduction_bottom_at": "Γ", "least_direct_gap_eV": 3.67, "sizes_of_the_largest_moments_within_atomic_spheres_μB": {"Fe": 3.48}}, "structure": {"cell": {"a": 8.268, "c": 14.194}, "sites": [["K", "2a", 0, 0, 0], ["K", "2b", 0, 0, 0.5], ["K", "8j", 0.1583, 0.6583, 0.25], ["Fe", "4c", 0, 0.5, 0], ["Cl", "4e", 0, 0, 0.266], ["Cl", "16k", 0.1429, 0.337, 0.1016]], "relaxed_in": "r²SCAN+U+rVV10 (U = 2.5 eV on Fe)", "starting_structure": "a calculated one from the Alexandria database"}, "ground_state": {"method": "r²SCAN+U+rVV10", "program": "dft", "energy_above_hull_meV_per_atom": 31, "band_gap_eV": 2.97, "magnetic_order": "antiferromagnetic", "kind_of_order_is_decided_in_this_method": false}, "notes_on_the_results": {"notes": ["The conduction bands are as low at the zone-boundary point k = (0, 0, 1), to within 0.01 eV.", "The remaining notes are on the crystal's structure and ground state.", "The crystal's relaxation began in space group I4/mcm with 18 atoms in the primitive cell, and didn't keep that symmetry.", "The magnetic order is undecided, since the lowest states are too close to rank with confidence."]}, "run_times": {"this_property": ["HSE06 single point with band energies (18 atoms, 16 k-points, bands at 2 k-points, spin-polarised): 56 s on 16 vCPUs (AMD EPYC)."]}}